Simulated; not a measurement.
{"formula": "Zr2InN", "space_group": "R-3m", "property": "surface energy and work function", "of": {"face": "(0 0 0 1)", "terminations": ["Zr, with N at 1.26 Å beneath it as cut", "In, with Zr at 2.49 Å beneath it as cut"]}, "method": {"name": "r²SCAN on a slab", "program": "dft", "known_error": "In our r²SCAN tests, work functions were 0.2 eV too low on average and up to 0.7 (37 faces of 16 crystals), and five elements' mean surface energies within 21% of measurement; compounds' are untested."}, "notes": ["The surface stress is rough: in our test on one face of a metal, it went from 0.8 to 1.9 N/m with the mesh and the thickness.", "The cut breaks 32.1 Zr–In (3.13 Å) bonds per nm², for the two new faces together.", "The slab's two sides differ, so its energy and stress are their means, and any pair of numbers is in the order of the terminations.", "The slab is bare and stoichiometric. A learned potential (PET-OMat) chose its cut and starting positions, from which r²SCAN relaxed it, with its middle held. A reconstruction may have been missed, and no other thickness was tried."], "caution": "The crystal's structure or ground state is in some doubt; see the notes after the results.", "values": {"mean_surface_energy_J_per_m2": 1.72, "work_function_eV": [4.46, 4.02], "mean_tensile_surface_stress_averaged_over_directions_N_per_m": 1.3, "outer_atoms_move_out_from_slab_middle_A": [{"Zr": -0.05}, {"In": 0.03}]}, "structure": {"cell": {"a": 3.283, "c": 22.471}, "sites": [["Zr", "6c", 0, 0, 0.2226], ["In", "3a", 0, 0, 0], ["N", "3b", 0, 0, 0.5]], "relaxed_in": "r²SCAN", "starting_structure": "a calculated one from the Alexandria database", "slab": {"atoms": 8, "thickness_A": 15.0, "surface_cell": {"a": 3.28, "b": 3.28, "gamma": 120.0}}}, "ground_state": {"method": "r²SCAN", "program": "dft", "energy_above_hull_meV_per_atom": 37, "magnetic_order": "none"}, "notes_on_the_results": {"notes": ["The remaining notes are on the crystal's structure and ground state.", "The crystal lies 37 meV per atom above another structure of this formula, one from the Materials Project in space group P6_3/mmc."]}, "run_times": {"this_property": ["The learned potential PET-OMat, first guess at the structure, which DFT may not use (4 atoms): 10 s on 4 vCPUs (AMD EPYC).", "The learned potential PET-OMat, screening and relaxations of candidate slabs, 3 runs (at most 112 atoms): from 19 s (1 face) to 1.9 min (13 faces) on 16 vCPUs (AMD EPYC), summing to 2.8 min.", "r²SCAN relaxation in a fixed cell, 3 runs (cell with vacuum): from 35 s (24 atoms, 55 k-points, 7 steps) to 77 s (24 atoms, 55 k-points, 6 steps) on 16 vCPUs (AMD EPYC), summing to 3.0 min.", "r²SCAN relaxation in a fixed cell (8 atoms, 121 k-points, cell with vacuum, 4 steps): 8 s on 4 vCPUs (AMD EPYC).", "r²SCAN single point, 4 runs: from 26 s (8 atoms, 1,449 k-points) to 81 s (48 atoms, 63 k-points, cell with vacuum) on 16 vCPUs (AMD EPYC), summing to 3.6 min.", "r²SCAN single point, 4 runs: from 19 s (8 atoms, 289 k-points, cell with vacuum) to 62 s (4 atoms, 3,094 k-points) on 4 vCPUs (AMD EPYC), summing to 2.8 min.", "Together these used 2.7 vCPU-hours.", "These runs were for 4 cuts of its faces together."]}}